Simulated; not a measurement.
{"step": "Si–H → bare Si + H in a nearby bond", "site": "a dangling bond on Si, backed by two Si and one O", "place": "0.7 Å into the Si from interface 2, Si(001) under SiO₂", "stack": "SiO₂ on Si(001) (model 3)", "series": ["H that leaves one passivated site, to end in a nearby bond (at H111, a dangling bond on Si, backed by two Si and one O) in a stack of SiO₂ on Si(001) (model 3), by the charge", "the step X–H → bare X + H in a nearby bond (X is the site's own atom), at the dangling bonds in a stack of SiO₂ on Si(001) (model 3)", "X–H → bare X + H in a nearby bond (X is the site's own atom), at the dangling bond that H111 leaves in a stack of SiO₂ on Si(001) (model 3), and in stacks of the same bonding, by the channel's share of Ge"], "model": "The clean cell has 208 atoms and is 10.9 × 10.9 Å in the plane. It repeats 18 Å of Si and 12 Å of amorphous SiO₂, with no vacuum. In the plane the Si has r²SCAN's lattice constant (a = 5.444 Å). The film is one small, fully bonded network of about 2.2 g/cm³, which stands in for the glass. The channel's atoms with one, two and three bonds to O number 2, 5 and 2 at interface 1, and 2, 5 and 0 at interface 2. The cell is one of 48 networks that were annealed by switching bonds under a model of springs, with six H atoms on chosen sorts of site. The learned potential PET-MAD relaxed the lowest, and r²SCAN chose among eight for a low energy, a clean gap, a small field in the channel and a usual density. The cell was aged until 47 anneals and pushes with PET-MAD proposed nothing that r²SCAN put 0.01 eV lower. r²SCAN then relaxed its atoms and its period. A real interface has many local structures, and this is only one. The disorder of so small a cell leaves a built-in field of about 0.5 V/nm in the film, in HSE06, which shifts its levels with depth.", "method": "Plane-wave PAW DFT in our DFT code, with waves that fade out about a cutoff of 510 eV and end at 561, the one k-point (¼, ¼, ¼) and 0.01 eV of Gaussian smearing. A model of springs sketched routes for this step, with its possible partners and the sides from which they meet. A learned potential followed those, and proposed 4 routes. The meta-GGA r²SCAN took a single point at each one's top, and relaxed the ends of each, with all atoms free in a fixed lattice. It ran a climbing-image nudged elastic band of five inner images on 2 of them, and the one with about the lowest top is given, with a preference for the named bonds and for low ends. The screened hybrid HSE06 then relaxed that route's ends and band again. The values in the double range-separated hybrid HISS are single points on HSE06's structures. The values in the GGA RPBE are single points on r²SCAN's structures. The periodic images of each stage's fitted dipole are removed by this study's own model of layered dielectrics. Every functional's start, top and end were solved with a search for lower electronic states. This is one step at one site of one model, and another mechanism can be lower. The energies have no vibrations, tunnelling or temperature.", "known_errors": "Against 10 measured activation energies of H₂'s reaction with dangling bonds and of the H's loss, with zero-point terms, HSE06 was 0.35 eV off on average (16% of their size). That missed our marks, but beat predicting no change between like cases. The others' mean misses were: HISS 0.36 eV (17%), r²SCAN 0.39 eV (18%). At the Si and Ge of a channel, its barriers counted from H₂ in the gas were on average 0.33 eV too low (21%), and its energies to free an H atom 0.48 eV too high (18%). Some of the measured barriers count from H₂ dissolved in the oxide, which could move that first error by 0.1 eV (6%) either way. Those are all in Si, SiGe, SiC or SiO₂, and no other material's, passivant's or step's energy was checked. In 162 cases drawn at random, a wider search from another seed found a top over 0.1 eV lower in r²SCAN for 11, by up to 1.05 eV (65% of its barrier). In 124 cases, VASP's r²SCAN barrier on the same structures differed by 0.01 eV on average (0.9%).", "conventions": "The reaction energy is the end's less the start's. Each is this route's own local minimum, with the reactants or the products side by side, and their lowest form can lie well under it. Atoms keep their numbers in the clean stack, but for added ones and the site's own H, which follow those, and z runs across the layers. Each near atom is given in one periodic image, so a bond may cross the cell's edge. An IAO charge is an atom's charge in our DFT code's intrinsic atomic orbitals.", "bonds_in_HSE06": {"broken": ["Si1–H209", "Si4–Si10"], "formed": ["Si4–H209", "Si10–H209"]}, "barrier_eV": {"HSE06": 2.95, "HISS": 3.25, "r²SCAN": 2.87, "RPBE": 2.67}, "reverse_barrier_eV": {"HSE06": 0.74, "HISS": 0.82, "r²SCAN": 0.74, "RPBE": 0.67}, "reaction_energy_eV": {"HSE06": 2.21, "HISS": 2.43, "r²SCAN": 2.13, "RPBE": 2.0}, "agreement_of_the_functionals": {"spread_of_the_barrier": "0.58 eV, or 20% of HSE06's barrier", "all_give_the_reaction_energy_one_sign": true}, "paths": {"HSE06": {"distance_along_it_angstrom": [0.0, 0.95, 1.85, 2.61, 3.53, 4.24, 5.02], "uncorrected_energy_eV": [0.0, 0.24, 1.77, 1.95, 2.95, 2.41, 2.21], "lengths_angstrom": {"Si1–H209": [1.46, 1.45, 1.47, 1.65, 2.16, 2.73, 3.19], "Si4–Si10": [2.37, 2.36, 2.39, 2.36, 2.62, 3.06, 3.21], "Si4–H209": [4.43, 3.66, 2.98, 2.71, 1.88, 1.56, 1.55], "Si10–H209": [3.28, 2.84, 2.02, 1.63, 1.54, 1.64, 1.7]}}, "r²SCAN": {"distance_along_it_angstrom": [0.0, 1.01, 1.92, 2.64, 3.58, 4.29, 5.05], "uncorrected_energy_eV": [0.0, 0.26, 1.76, 1.88, 2.87, 2.33, 2.13], "lengths_angstrom": {"Si1–H209": [1.46, 1.45, 1.48, 1.63, 2.16, 2.73, 3.17], "Si4–Si10": [2.37, 2.36, 2.39, 2.36, 2.63, 3.06, 3.21], "Si4–H209": [4.45, 3.63, 3.0, 2.73, 1.88, 1.56, 1.56], "Si10–H209": [3.3, 2.84, 2.02, 1.65, 1.54, 1.63, 1.69]}}}, "hydrogen's_vibrations_in_r²SCAN": {"moving_atoms_with_all_others_held": ["H209"], "harmonic_modes_per_cm": {"start": [650, 778, 2311], "top": ["720i", 690, 1910], "end": [662, 717, 1931]}, "zero_point_energy_to_add_eV": {"barrier": {"H": -0.071, "D": -0.05}, "reverse_barrier": {"H": -0.044, "D": -0.031}, "reaction_energy": {"H": -0.027, "D": -0.019}}}, "rates": {"about": "Estimates as (kT/h) exp(−barrier/kT), with any zero-point term above, and with no entropy or tunnelling. They are for atoms that already lie as at that end, so the supply of a reactant isn't in them. A barrier under 0.15 eV has none, nor has a path with no top between its ends, or an end that is held or that lies over a dip. The isotope ratio is from the harmonic partition functions of the modes above. An error of 0.1 eV is a factor of 18 at 125 °C, and of 6 at 400 °C.", "forward at 125 °C": {"log10_per_second": {"HSE06": -23.5, "HISS": -27.3, "r²SCAN": -22.5, "RPBE": -20.0}, "spread_in_decades": 7.3, "rate_over_that_with_D_for_every_moving_H": 2.0}, "forward at 400 °C": {"log10_per_second": {"HSE06": -8.4, "HISS": -10.7, "r²SCAN": -7.8, "RPBE": -6.3}, "spread_in_decades": 4.4, "rate_over_that_with_D_for_every_moving_H": 1.7}, "reverse at 125 °C": {"log10_per_second": {"HSE06": 4.1, "HISS": 3.1, "r²SCAN": 4.1, "RPBE": 5.0}, "spread_in_decades": 1.9, "rate_over_that_with_D_for_every_moving_H": 1.6}, "reverse at 400 °C": {"log10_per_second": {"HSE06": 7.9, "HISS": 7.3, "r²SCAN": 7.9, "RPBE": 8.5}, "spread_in_decades": 1.2, "rate_over_that_with_D_for_every_moving_H": 1.5}}, "electrons_in_HSE06": {"gap of Si, eV": 1.13, "start": {"iao_charges": {"H209": -0.11, "Si1": 0.7, "Si4": 1.08, "Si10": -0.14}}, "top": {"iao_charges": {"H209": 0.02, "Si1": 0.3, "Si4": 1.14, "Si10": 0.0}, "localised orbitals over the valence edge of Si": [{"eV": 0.1, "spin": "both", "filling": 1.0, "largest_shares": {"Si1": 0.38, "Si9": 0.12, "O154": 0.07, "Si10": 0.06}}]}, "end": {"iao_charges": {"H209": -0.2, "Si1": 0.32, "Si4": 1.28, "Si10": 0.12}, "localised orbitals over the valence edge of Si": [{"eV": 0.08, "spin": "both", "filling": 1.0, "largest_shares": {"Si1": 0.36, "Si10": 0.11, "Si9": 0.08, "O154": 0.06}}]}}, "ends_in_HSE06": {"start": [{"atom": "H209", "bonds_angstrom": {"Si1": 1.463}}, {"atom": "Si1", "bonds_angstrom": {"H209": 1.463, "O154": 1.638, "Si9": 2.335, "Si10": 2.349}, "bond_angles_degrees": [104.3, 105.9, 105.9, 108.6, 115.5, 116.9]}, {"atom": "Si4", "bonds_angstrom": {"O161": 1.639, "O205": 1.652, "Si10": 2.366, "Si15": 2.377}, "bond_angles_degrees": [107.7, 108.1, 109.0, 109.0, 110.3, 112.5]}, {"atom": "Si10", "bonds_angstrom": {"Si1": 2.349, "Si19": 2.365, "Si4": 2.366, "Si18": 2.373}, "bond_angles_degrees": [102.4, 103.8, 109.7, 111.4, 112.6, 115.7]}], "end": [{"atom": "H209", "bonds_angstrom": {"Si4": 1.551, "Si10": 1.698}, "bond_angles_degrees": [160.9]}, {"atom": "Si1", "bonds_angstrom": {"O154": 1.678, "Si10": 2.335, "Si9": 2.405}, "bond_angles_degrees": [83.3, 101.3, 106.0]}, {"atom": "Si4", "bonds_angstrom": {"H209": 1.551, "O161": 1.613, "O205": 1.62, "Si15": 2.344}, "bond_angles_degrees": [99.2, 101.3, 105.5, 112.6, 115.1, 119.7]}, {"atom": "Si10", "bonds_angstrom": {"H209": 1.698, "Si1": 2.335, "Si19": 2.345, "Si18": 2.359}, "bond_angles_degrees": [92.7, 92.8, 103.2, 113.4, 121.1, 121.7]}]}, "near_atoms_in_HSE06_angstrom": {"start": {"H209": [-1.03, 2.3, -0.88], "Si10": [-0.05, 0.1, 1.35], "Si4": [1.06, -1.5, 0.01], "Si1": [-1.59, 1.35, 0.09], "O161": [1.69, -0.79, -1.32], "O205": [-0.06, -2.63, -0.46], "O154": [-2.45, 0.27, -0.78], "Si19": [-1.42, -1.25, 2.73], "Si18": [1.34, 1.46, 2.7], "O187": [0.99, 3.04, -1.04], "Si120": [2.74, 0.13, -2.14], "Si129": [-3.28, -0.21, -2.07], "Si3": [-1.22, -3.72, -0.01], "Si133": [1.16, 2.73, -2.62], "Si15": [2.7, -2.61, 1.33], "Si9": [-2.83, 2.69, 1.55], "O178": [-0.29, 2.53, -3.31], "Si2": [1.53, 4.19, 0.01], "Si26": [-0.02, 2.81, 4.06], "O189": [-3.96, 1.09, -2.78], "Si25": [-2.74, 0.03, 4.19], "Si20": [1.35, -4.05, 2.64], "Si142": [-1.38, 3.48, -4.02], "O156": [-3.4, 4.37, -1.01], "Si6": [-4.34, 3.85, 0.22], "O207": [-1.79, 4.68, -3.04]}, "top, those over 0.1 Å from the start": {"H209": [0.0, 0.0, 0.0], "Si10": [-0.21, 0.22, 1.51], "Si1": [-1.49, 1.54, -0.3], "Si9": [-2.72, 2.63, 1.48]}, "end, those over 0.1 Å from the start": {"H209": [0.68, -0.62, 0.81], "Si10": [-0.4, 0.45, 1.56], "Si4": [1.23, -1.74, -0.11], "Si1": [-1.45, 1.5, -0.24], "O161": [1.75, -0.88, -1.38], "Si15": [2.79, -2.7, 1.35], "Si9": [-2.7, 2.61, 1.49]}}, "other_routes_in_r²SCAN": ["Its top lies 0.02 eV over the given one's."], "run_times": ["r²SCAN relaxation in our DFT code (208 atoms): 37 s on 16 vCPUs (AMD EPYC).", "r²SCAN single point with a search for lower states in our DFT code, 4 runs (208 atoms): 67 to 184 s each on 16 vCPUs (AMD EPYC, AMD EPYC 9755, Intel Xeon 6975P-C).", "sketches of the reaction's routes from a model of springs, 2 runs: 2 to 3 s each on 2 vCPUs (AMD EPYC).", "searches for saddles and their ends with a learned potential, and not DFT, 2 runs (208 atoms): 23 to 24 s each on one shared H100.", "r²SCAN single point in our DFT code, 12 runs (208 atoms): 26 to 123 s each on 16 vCPUs (AMD EPYC, Intel Xeon).", "r²SCAN relaxation of a reaction's end in our DFT code, 24 runs (208 atoms): 29 to 269 s each on 16 vCPUs (AMD EPYC, Intel Xeon, Intel Xeon 6975P-C).", "r²SCAN elastic band in our DFT code, 6 runs (208 atoms): 350 to 1,154 s each on 16 vCPUs (AMD EPYC, Intel Xeon, Intel Xeon Platinum 8488C).", "HSE06 relaxation in our DFT code (208 atoms): 17 s on one H200.", "HSE06 single point with a search for lower states in our DFT code (208 atoms): 27 s on one H200.", "HSE06 relaxation of a reaction's end in our DFT code, 2 runs (208 atoms): 263 to 377 s each on 16 vCPUs (Intel Xeon, Intel Xeon 6975P-C).", "HSE06 elastic band in our DFT code (208 atoms): 1,826 s on 16 vCPUs (AMD EPYC).", "HSE06 single point with a search for lower states in our DFT code, 3 runs (208 atoms): 673 to 1,076 s each on 16 vCPUs (AMD EPYC, Intel Xeon).", "HISS single point with a search for lower states in our DFT code, 3 runs (208 atoms): 696 to 1,519 s each on 16 vCPUs (AMD EPYC, Intel Xeon).", "HISS single point with a search for lower states in our DFT code (208 atoms): 50 s on one H200.", "RPBE single point with a search for lower states in our DFT code, 4 runs (208 atoms): 53 to 164 s each on 16 vCPUs (AMD EPYC, AMD EPYC 9755, Intel Xeon).", "r²SCAN displacements of hydrogen in our DFT code, 3 runs (208 atoms): 134 to 304 s each on 16 vCPUs (Intel Xeon).", "search of the reaction's routes with the learned potential PET-MAD (208 atoms): 433 s on 16 vCPUs (Intel Xeon)."]}